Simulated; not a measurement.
{"formula": "InTaO4", "space_group": "I4_1md", "property": "large polarons", "method": {"name": "r²SCAN, by Fröhlich's model and Feynman's solution of it, from the band masses, the Born charges and the vibrations at Γ", "program": "dft", "known_error": "In our tests on six simple semiconductors and halides, the electrons' coupling lay within 20% of the value that follows from measurements in five (listed by Devreese, arXiv:cond-mat/0004497) and was half of it in CuCl (whose measured phonon we took from memory), and holes, edges of d or f bands and compounds of Pb, Bi or Po weren't tested."}, "notes": ["Spin–orbit coupling is left out. Where an edge is made of the levels of In or Ta, other than s levels, it can change that carrier's mass severalfold, and the other values change with the mass.", "Masses are in electron masses, at the polar phonons' energy from each band edge, and α is the Fröhlich coupling. The model leaves out short-range forces, which can trap a carrier whatever its α.", "The remaining notes are on the crystal's structure and ground state.", "In a wide-gap oxide of Ti, V, Nb, Ta, Mo or W, the gap in r²SCAN is typically 0 to 15% below the measured edge of absorption, by our tests."], "caution": "Some of these results are doubtful; see the notes after them.", "values": {"electron_frohlich_coupling": 2.36, "electron_polaron_binding_meV": 179, "electron_polaron_mass_m_e": 1.3, "hole_frohlich_coupling": 3.77, "hole_polaron_binding_meV": 292, "hole_polaron_mass_m_e": 5.1, "mean_longitudinal_polar_phonon_meV": 73}, "structure": {"cell": {"a": 6.779, "c": 6.429}, "sites": [["In", "4a", 0, 0, 0], ["Ta", "4a", 0, 0, 0.4913], ["O", "8b", 0, 0.1941, 0.2743], ["O", "8b", 0, 0.1989, 0.7317]], "relaxed_in": "r²SCAN", "starting_structure": "a calculated one from the Alexandria database"}, "ground_state": {"method": "r²SCAN", "program": "dft", "energy_above_hull_meV_per_atom": 64, "magnetic_order": "none"}, "notes_on_the_results": {"notes": ["ε∞ is 4.64 and ε₀ is 37.6, and 1/ε∞ − 1/ε₀, as a mean over directions, is 0.187. The longitudinal polar modes that screen most lie between 42 and 101 meV.", "Electrons, at Γ: the conductivity mass is 0.79, and α uses ⟨√m⟩² = 0.81. Summed over the polar modes, α is 2.36, and with a mean phonon of 73 meV the length √(ħ/2mω) is 8.0 Å. The polaron is bound by 179 meV, and its mass is 1.3.", "Holes, at Γ: the conductivity mass is 2.1, and α uses ⟨√m⟩² = 2.1. Summed over the polar modes, α is 3.77, and with a mean phonon of 73 meV the length √(ħ/2mω) is 4.9 Å. The polaron is bound by 292 meV, and its mass is 5.1. So heavy a carrier, with so short a length, may really be a small polaron, which this model doesn't describe.", "The remaining notes are on the crystal's structure and ground state.", "The crystal lies 64 meV per atom above another structure of this formula, a measured one (COD 4329321) in space group P2/c."]}, "run_times": {"this_property": ["r²SCAN DFPT Γ-point phonons, permittivity and Born charges with their ground state (12 atoms, 4×4×4 k-mesh, further k-points of its own for the field's response): 28 s on 16 vCPUs (Intel Xeon).", "r²SCAN single point with band energies (12 atoms, 4×4×4 k-mesh, bands at 49 k-points): 25 s on 4 vCPUs (Intel Xeon).", "Together these used 9.1 vCPU-minutes."]}}